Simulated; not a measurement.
{"formula": "ScV6Ge6", "space_group": "P6/mmm", "property": "orbital make-up of the electronic states", "method": {"name": "r²SCAN, with Löwdin's projections of the states", "program": "our DFT code", "known_error": "In our tests on 61 crystals, our DFT code and VASP agreed within 0.05 eV on a centre and 1 point on a share nine times in ten, but another choice of orbitals often changes a share by 10 to 60% of itself, and typically moves a centre by 0.1 eV, or by 0.3 for an early metal's d and 0.7 for a metal's p."}, "notes": ["Our DFT code projects the states on free atoms' orbitals, made orthogonal by Löwdin's method, and our own script averages over energy, so counts and shares are approximate.", "A shell's centre is the mean energy of the middle 80% of its filled states, over all its element's atoms, and its marks are the means around their 10% and 90% points. Its count includes its share of the bonds, so a formally empty shell has one too.", "Energies are from the Fermi level, and states are counted down to −17 eV. A shell may have gaps between its marks, so its centre is a mean and needn't be a level. Weight in a distant band can pull a mark far out, and the centre too.", "Densities of states are of both spins, and are converged to about 5%, except beside narrow peaks and in dips. Those at the Fermi level are averaged over about 0.1 eV, so beside a steep edge they take in its tail.", "The rest of the states lies in shells that aren't named, such as most elements' outer s, or in no orbital, as between the atoms. Most metals' empty p shells aren't projected on, so their neighbours' counts and shares take in part of that weight.", "The d shell of Sc is wide enough to take in part of the neighbours' states, so its weight in the filled states and at the Fermi level can be too high."], "structure": {"cell": {"a": 5.167, "c": 8.423}, "sites": [["Sc", "1a", 0, 0, 0], ["V", "6i", 0.5, 0, 0.2501], ["Ge", "2c", "1/3", "2/3", 0], ["Ge", "2d", "1/3", "2/3", 0.5], ["Ge", "2e", 0, 0, 0.3271]], "relaxed_in": "r²SCAN", "starting_structure": "a calculated one, made by putting other elements into a structure from the Materials Project or the Crystallography Open Database and relaxing it with the learned potential PET-OMat"}, "values": {"filled_shells": {"Sc 3d": {"electrons_per_atom": 2.0, "centre_eV": -1.85, "lower_mark_eV": -6.6, "upper_mark_eV": -0.4}, "V 3d": {"electrons_per_atom": 4.0, "centre_eV": -1.74, "lower_mark_eV": -4.5, "upper_mark_eV": -0.5}, "Ge 4s": {"electrons_per_atom": 1.4, "centre_eV": -8.83, "lower_mark_eV": -10.9, "upper_mark_eV": -5.0}, "Ge 4p": {"electrons_per_atom": 3.0, "centre_eV": -3.14, "lower_mark_eV": -6.6, "upper_mark_eV": -1.1}}, "states_at_the_fermi_level_per_eV_per_atom": 0.23, "mean_states_per_eV_per_atom_in_ranges_from_the_fermi_level": {"−1.5 to 0 eV": 0.86, "−0.3 to 0 eV": 0.39, "0 to 0.3 eV": 0.24, "0 to 1.5 eV": 0.63}, "shares_at_the_fermi_level_percent": {"V 3d": 78, "Ge 4p": 13, "Sc 3d": 4, "Ge 4s": 1, "the rest": 3}, "states_at_the_fermi_level_per_eV_per_atom_of_its_element": {"Sc 3d": 0.13, "V 3d": 0.4, "Ge 4s": 0.007, "Ge 4p": 0.063}}, "ground_state": {"method": "r²SCAN", "program": "our DFT code", "energy_above_hull_meV_per_atom": 1, "magnetic_order": "none"}, "notes_on_the_results": {"notes": ["Within 1.5 eV of the Fermi level the density of states, per eV and atom and averaged over about 0.1 eV, is highest (1.32) at −1.05 eV. It stays above half of that from −1.98 to −0.33 eV, which reaches beyond those 1.5 eV. Within 1.5 eV of the Fermi level it is lowest (0.21) at +0.05 eV."]}, "run_times": {"this_property": ["Our DFT code, r²SCAN single point with density of states (13 atoms, 320 k-points, 1,800-point k-mesh for the density of states): 20 s on 16 vCPUs (AMD EPYC)."]}}